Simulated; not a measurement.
{"material": "amorphous Ba₂Ta₂O₇ on Si", "family": "amorphous insulators on silicon, germanium and other cubic channels", "design": {"channel": "Si", "host": "Ta", "guest": "Ba", "share": 0.5, "nitrogen": 0}, "what": "one periodic stack of amorphous Ba₂Ta₂O₇ and Si(001), with two interfaces", "formula": "Ba18Ta18O79Si88", "method": "A stack is periodic, with two abrupt interfaces on Si(001), and has no native oxide, interlayer, hydrogen or fixed charge. The insulator has just enough extra anions to take the electrons of the faces' cut bonds. The insulator was melted and quenched between the faces by the learned potential PET-MAD, with every mass set to 25 u, under restraints that keep the channel whole, its back bonds free of anions, the anions apart and the film unpolarised. Then r²SCAN relaxed it for up to about eight steps at one k-point, with the channel's inner planes held, and lined up the two sides by the potentials at their atoms. The insulator's edges are medians over 6 cells of the glass alone, which PET-MAD quenched and r²SCAN relaxed. They are from PBE0 with 1/ε∞ of exact exchange, in one snapshot of PET-MAD's zero-point and 300 K vibrations. The channel's edges are HSE06's at r²SCAN's lattice, with the valence edge raised as spin–orbit coupling raises r²SCAN's. The code is our DFT code, but for the channel's lattice and spin–orbit shift and the glass's ε∞, which are VASP's.", "check_against_measurements": {"summary": "This method failed its check, against internal photoemission from one group on 12 channels and photoemission from seven groups on silicon. Between channels, a change in the insulator's conduction edge over the channel's valence edge was 0.68 eV off (root mean square), where 0.5 was allowed and predicting no change gives 0.70. A change of insulator was 0.69 eV off for electrons, against 0.64, and 0.87 for holes, against 0.92. Without silica, both were about twice as far off as predicting no change. Against internal photoemission, the conduction edges of insulators other than silica lay 0.5 eV too low on silicon, on average, and 0.5 eV too high on germanium. Barriers for holes were 0.7 eV too high on average, and Al₂O₃'s and HfO₂'s on silicon 0.9 to 2.3 eV too high. Nine of the alloy channels weren't compared, SiGe among them. The channel's gap, which the barrier for electrons subtracts, is unchecked, as are the density, the permittivity and the bonds.", "properties": {}}, "caveats": ["The potential feels no long-range field, and it sets where the ions near the interface end up, and so the interface's dipole. Melting eight pairs again in r²SCAN moved their mean barriers by up to 0.7 eV, and the standard errors leave that out.", "A stack has a gap if r²SCAN gives it over 0.3 eV at its one k-point. The others are averaged in, and the mean is unsound if they are the majority.", "By our own rule, a cell is partly crystallised if its cations' strongest Bragg peak is over half a perfect crystal's. Glassy ones have 0.15 to 0.4 of it, and some lie between.", "The hybrid's gaps of these glasses can miss those of real films by about 2 eV either way. Silica's is 9.9 eV against a measured 8.9 (Afanas'ev and Stesmans, 2000)."], "against_photoemission": "This very pair wasn't compared. In the check's Ta₂O₅ on Si, the barrier for holes is 0.53 eV above one group's measured value. This design may miss by another amount.", "this_stack": {"electron_barrier_ev": 1.697, "hole_barrier_ev": 3.402, "r2scan_gap_at_one_k_point_ev": 1.273}, "mean_of_all_stacks": {"electron_barrier_ev": 1.312, "hole_barrier_ev": 3.787, "percent_with_a_gap": 100.0}, "partly_crystallised": false, "strongest_bragg_peak_of_the_cations": 0.273, "mean_atom_of_the_channel_faces": {"bonds_to_insulator_anions": 2.0, "bonds_to_insulator_cations": 0.0, "bonds_along_the_face": 0.0, "share_with_under_four_bonds": 0.0}, "largest_force_left_ev_angstrom": 0.521, "quench_ps": 13.8, "structure_from_learned_potential": {"lattice_angstrom": [[10.88, 0.0, 0.0], [0.0, 10.88, 0.0], [0.0, 0.0, 33.296]], "sites_fractional": [["Si", 0.0139, 0.0256, 0.4178], ["Si", 0.2332, 0.2276, 0.4131], ["Si", 0.9703, 0.4789, 0.4097], ["Si", 0.2633, 0.7745, 0.4086], ["Si", 0.4729, 0.9786, 0.4111], ["Si", 0.7692, 0.2767, 0.3981], ["Si", 0.5259, 0.5174, 0.409], ["Si", 0.7281, 0.7287, 0.4033], ["Si", 0.1241, 0.3724, 0.3721], ["Si", 0.3701, 0.1225, 0.3691], ["Si", 0.1177, 0.8835, 0.3711], ["Si", 0.3751, 0.6266, 0.3707], ["Si", 0.6224, 0.3838, 0.3626], ["Si", 0.8847, 0.1241, 0.3679], ["Si", 0.6164, 0.8757, 0.3681], ["Si", 0.8755, 0.6227, 0.3661], ["Si", 0.0047, 0.2516, 0.327], ["Si", 0.2465, 0.9995, 0.3274], ["Si", 0.0019, 0.7532, 0.3281], ["Si", 0.2491, 0.4992, 0.3298], ["Si", 0.4961, 0.2473, 0.3272], ["Si", 0.7501, 0.0001, 0.3285], ["Si", 0.4967, 0.7484, 0.3268], ["Si", 0.7522, 0.5033, 0.324], ["Si", 0.125, 0.125, 0.2859], ["Si", 0.375, 0.375, 0.2859], ["Si", 0.125, 0.625, 0.2859], ["Si", 0.375, 0.875, 0.2859], ["Si", 0.625, 0.125, 0.2859], ["Si", 0.875, 0.375, 0.2859], ["Si", 0.625, 0.625, 0.2859], ["Si", 0.875, 0.875, 0.2859], ["Si", 0.0, 0.0, 0.2451], ["Si", 0.25, 0.25, 0.2451], ["Si", 0.0, 0.5, 0.2451], ["Si", 0.25, 0.75, 0.2451], ["Si", 0.5, 0.0, 0.2451], ["Si", 0.75, 0.25, 0.2451], ["Si", 0.5, 0.5, 0.2451], ["Si", 0.75, 0.75, 0.2451], ["Si", 0.125, 0.375, 0.2042], ["Si", 0.375, 0.125, 0.2042], ["Si", 0.125, 0.875, 0.2042], ["Si", 0.375, 0.625, 0.2042], ["Si", 0.625, 0.375, 0.2042], ["Si", 0.875, 0.125, 0.2042], ["Si", 0.625, 0.875, 0.2042], ["Si", 0.875, 0.625, 0.2042], ["Si", 0.0, 0.25, 0.1634], ["Si", 0.25, 0.0, 0.1634], ["Si", 0.0, 0.75, 0.1634], ["Si", 0.25, 0.5, 0.1634], ["Si", 0.5, 0.25, 0.1634], ["Si", 0.75, 0.0, 0.1634], ["Si", 0.5, 0.75, 0.1634], ["Si", 0.75, 0.5, 0.1634], ["Si", 0.125, 0.125, 0.1225], ["Si", 0.375, 0.375, 0.1225], ["Si", 0.125, 0.625, 0.1225], ["Si", 0.375, 0.875, 0.1225], ["Si", 0.625, 0.125, 0.1225], ["Si", 0.875, 0.375, 0.1225], ["Si", 0.625, 0.625, 0.1225], ["Si", 0.875, 0.875, 0.1225], ["Si", 0.9989, 0.0009, 0.0789], ["Si", 0.2487, 0.2513, 0.0788], ["Si", 0.0067, 0.4932, 0.0827], ["Si", 0.2478, 0.7503, 0.081], ["Si", 0.4975, 0.0025, 0.0837], ["Si", 0.7498, 0.2488, 0.0793], ["Si", 0.5004, 0.4953, 0.0798], ["Si", 0.7544, 0.7464, 0.0833], ["Si", 0.1231, 0.3769, 0.036], ["Si", 0.3735, 0.1172, 0.0398], ["Si", 0.1241, 0.874, 0.0375], ["Si", 0.3686, 0.6179, 0.0404], ["Si", 0.6263, 0.3744, 0.0359], ["Si", 0.8699, 0.1203, 0.0358], ["Si", 0.6286, 0.8769, 0.047], ["Si", 0.8784, 0.6165, 0.0448], ["Si", 0.9729, 0.2701, 0.996], ["Si", 0.2813, 0.9646, 0.9965], ["Si", 0.0044, 0.7274, 0.0021], ["Si", 0.2222, 0.5317, 0.9927], ["Si", 0.518, 0.2182, 0.9992], ["Si", 0.719, 0.0002, 0.9977], ["Si", 0.498, 0.7596, 0.0094], ["Si", 0.7797, 0.4904, 0.9974], ["O", 0.362, 0.7378, 0.7037], ["O", 0.0054, 0.499, 0.6297], ["O", 0.9036, 0.9229, 0.5438], ["O", 0.0357, 0.5183, 0.537], ["O", 0.3905, 0.0281, 0.7188], ["O", 0.4152, 0.287, 0.8753], ["Ta", 0.6457, 0.1523, 0.4831], ["Ba", 0.3876, 0.7862, 0.9172], ["O", 0.6205, 0.1104, 0.9846], ["Ta", 0.8211, 0.8556, 0.4943], ["O", 0.5046, 0.2313, 0.5029], ["O", 0.9113, 0.7608, 0.9657], ["Ba", 0.2408, 0.3273, 0.6097], ["O", 0.3008, 0.8946, 0.645], ["O", 0.1112, 0.6349, 0.9822], ["O", 0.8735, 0.3805, 0.9841], ["O", 0.1432, 0.9827, 0.5501], ["Ba", 0.5072, 0.4711, 0.9251], ["O", 0.9418, 0.2182, 0.7081], ["Ta", 0.0528, 0.3888, 0.8104], ["O", 0.3038, 0.2725, 0.4526], ["O", 0.7179, 0.0004, 0.4993], ["O", 0.5664, 0.7287, 0.8081], ["Ba", 0.6043, 0.4883, 0.778], ["O", 0.7811, 0.5874, 0.8229], ["Ta", 0.0133, 0.1331, 0.6637], ["O", 0.1894, 0.7269, 0.5311], ["O", 0.4096, 0.9701, 0.8651], ["O", 0.636, 0.6194, 0.4217], ["O", 0.2098, 0.7825, 0.8616], ["Ba", 0.817, 0.8738, 0.7223], ["O", 0.2765, 0.5049, 0.9487], ["O", 0.2603, 0.9905, 0.9499], ["O", 0.0083, 0.5356, 0.4532], ["O", 0.7588, 0.254, 0.5085], ["O", 0.8117, 0.1527, 0.8776], ["O", 0.0272, 0.6988, 0.7432], ["O", 0.2583, 0.5092, 0.4875], ["O", 0.3903, 0.214, 0.7943], ["Ta", 0.2572, 0.9374, 0.8417], ["Ta", 0.3864, 0.3812, 0.4991], ["Ba", 0.7228, 0.4925, 0.4944], ["O", 0.9828, 0.7551, 0.5003], ["O", 0.4595, 0.2618, 0.9576], ["O", 0.7891, 0.0817, 0.7624], ["Ta", 0.3371, 0.3381, 0.829], ["O", 0.1747, 0.352, 0.8544], ["Ba", 0.2102, 0.1502, 0.7492], ["O", 0.3115, 0.5424, 0.6412], ["O", 0.2754, 0.9176, 0.787], ["O", 0.6203, 0.7141, 0.8941], ["O", 0.8425, 0.7535, 0.8908], ["O", 0.9828, 0.2265, 0.7977], ["Ba", 0.9563, 0.1529, 0.5362], ["Ta", 0.9041, 0.6244, 0.7769], ["O", 0.402, 0.493, 0.8212], ["O", 0.5757, 0.6102, 0.6514], ["Ta", 0.7018, 0.7494, 0.8393], ["Ba", 0.5424, 0.0128, 0.7886], ["O", 0.1278, 0.1246, 0.4282], ["Ba", 0.5527, 0.6697, 0.5725], ["O", 0.6724, 0.3592, 0.8906], ["O", 0.2797, 0.3034, 0.5339], ["O", 0.5356, 0.9535, 0.6442], ["O", 0.1961, 0.3794, 0.7793], ["O", 0.9708, 0.1898, 0.6134], ["O", 0.5841, 0.8672, 0.7232], ["Ba", 0.9179, 0.9955, 0.8346], ["O", 0.4957, 0.4491, 0.4505], ["Ta", 0.7451, 0.7443, 0.9372], ["O", 0.1748, 0.1741, 0.6688], ["Ta", 0.0598, 0.8379, 0.5477], ["O", 0.9519, 0.9879, 0.4599], ["O", 0.5695, 0.7151, 0.969], ["O", 0.364, 0.1259, 0.5909], ["O", 0.9441, 0.4003, 0.8625], ["O", 0.7553, 0.5705, 0.9557], ["O", 0.7885, 0.6199, 0.7346], ["Ba", 0.0347, 0.604, 0.895], ["O", 0.8585, 0.3791, 0.4217], ["O", 0.8498, 0.7893, 0.7974], ["O", 0.3648, 0.8773, 0.4245], ["O", 0.4895, 0.4773, 0.5314], ["O", 0.6917, 0.9229, 0.8439], ["Ta", 0.4274, 0.5892, 0.6783], ["O", 0.9915, 0.9643, 0.6723], ["Ba", 0.2203, 0.2078, 0.9199], ["Ta", 0.1283, 0.6154, 0.4895], ["O", 0.147, 0.0604, 0.852], ["O", 0.7227, 0.7398, 0.5168], ["O", 0.0284, 0.2125, 0.9571], ["O", 0.5183, 0.0364, 0.453], ["O", 0.4416, 0.48, 0.7186], ["Ta", 0.8348, 0.246, 0.7569], ["O", 0.4317, 0.8817, 0.5617], ["O", 0.7941, 0.5559, 0.5799], ["O", 0.9203, 0.4324, 0.769], ["O", 0.0514, 0.5705, 0.8149], ["O", 0.1924, 0.7167, 0.4472], ["Ta", 0.96, 0.5763, 0.5838], ["O", 0.6868, 0.2056, 0.4315], ["O", 0.7181, 0.3242, 0.7261], ["O", 0.7238, 0.9169, 0.9554], ["O", 0.7324, 0.2915, 0.8067], ["Ba", 0.328, 0.0625, 0.5071], ["Ta", 0.4025, 0.9718, 0.6069], ["Ba", 0.1226, 0.7525, 0.6699], ["O", 0.7942, 0.7971, 0.4404], ["Ba", 0.7827, 0.4759, 0.6736], ["O", 0.0154, 0.7439, 0.5953], ["Ta", 0.7974, 0.3092, 0.8592], ["Ba", 0.2607, 0.6558, 0.7832], ["O", 0.391, 0.8571, 0.9933], ["Ta", 0.4485, 0.8975, 0.6928], ["Ba", 0.582, 0.1129, 0.9018]]}, "structure_after_r2scan": {"lattice_angstrom": [[10.88, 0.0, 0.0], [0.0, 10.88, 0.0], [0.0, 0.0, 33.296]], "sites_fractional": [["Si", 0.0189, 0.029, 0.4161], ["Si", 0.2355, 0.2301, 0.4112], ["Si", 0.9712, 0.4807, 0.4088], ["Si", 0.2668, 0.776, 0.409], ["Si", 0.4744, 0.9795, 0.4104], ["Si", 0.7701, 0.2791, 0.3992], ["Si", 0.5291, 0.5208, 0.4094], ["Si", 0.7301, 0.7304, 0.4035], ["Si", 0.1243, 0.3743, 0.3716], ["Si", 0.3724, 0.1234, 0.3687], ["Si", 0.1198, 0.8827, 0.3714], ["Si", 0.377, 0.6276, 0.3713], ["Si", 0.6231, 0.3848, 0.3635], ["Si", 0.884, 0.1261, 0.3686], ["Si", 0.6176, 0.8759, 0.3682], ["Si", 0.8756, 0.624, 0.366], ["Si", 0.0042, 0.2521, 0.3269], ["Si", 0.2476, 0.9997, 0.3272], ["Si", 0.0027, 0.7537, 0.3278], ["Si", 0.2505, 0.5006, 0.3294], ["Si", 0.4977, 0.2487, 0.327], ["Si", 0.7508, 0.0008, 0.3284], ["Si", 0.4976, 0.749, 0.3267], ["Si", 0.7524, 0.5033, 0.3241], ["Si", 0.125, 0.125, 0.2859], ["Si", 0.375, 0.375, 0.2859], ["Si", 0.125, 0.625, 0.2859], ["Si", 0.375, 0.875, 0.2859], ["Si", 0.625, 0.125, 0.2859], ["Si", 0.875, 0.375, 0.2859], ["Si", 0.625, 0.625, 0.2859], ["Si", 0.875, 0.875, 0.2859], ["Si", 0.0, 0.0, 0.2451], ["Si", 0.25, 0.25, 0.2451], ["Si", 0.0, 0.5, 0.2451], ["Si", 0.25, 0.75, 0.2451], ["Si", 0.5, 0.0, 0.2451], ["Si", 0.75, 0.25, 0.2451], ["Si", 0.5, 0.5, 0.2451], ["Si", 0.75, 0.75, 0.2451], ["Si", 0.125, 0.375, 0.2042], ["Si", 0.375, 0.125, 0.2042], ["Si", 0.125, 0.875, 0.2042], ["Si", 0.375, 0.625, 0.2042], ["Si", 0.625, 0.375, 0.2042], ["Si", 0.875, 0.125, 0.2042], ["Si", 0.625, 0.875, 0.2042], ["Si", 0.875, 0.625, 0.2042], ["Si", 0.0, 0.25, 0.1634], ["Si", 0.25, 0.0, 0.1634], ["Si", 0.0, 0.75, 0.1634], ["Si", 0.25, 0.5, 0.1634], ["Si", 0.5, 0.25, 0.1634], ["Si", 0.75, 0.0, 0.1634], ["Si", 0.5, 0.75, 0.1634], ["Si", 0.75, 0.5, 0.1634], ["Si", 0.125, 0.125, 0.1225], ["Si", 0.375, 0.375, 0.1225], ["Si", 0.125, 0.625, 0.1225], ["Si", 0.375, 0.875, 0.1225], ["Si", 0.625, 0.125, 0.1225], ["Si", 0.875, 0.375, 0.1225], ["Si", 0.625, 0.625, 0.1225], ["Si", 0.875, 0.875, 0.1225], ["Si", 0.9997, 0.0009, 0.0789], ["Si", 0.2494, 0.2511, 0.0796], ["Si", 0.0063, 0.4936, 0.0832], ["Si", 0.2483, 0.7507, 0.0804], ["Si", 0.4975, 0.0029, 0.0839], ["Si", 0.7508, 0.2479, 0.0798], ["Si", 0.5006, 0.4957, 0.08], ["Si", 0.7538, 0.7473, 0.0837], ["Si", 0.1221, 0.3749, 0.0374], ["Si", 0.376, 0.1209, 0.0402], ["Si", 0.127, 0.8782, 0.0366], ["Si", 0.3696, 0.6169, 0.0398], ["Si", 0.6295, 0.3763, 0.0369], ["Si", 0.8703, 0.1203, 0.0361], ["Si", 0.628, 0.8771, 0.0472], ["Si", 0.8798, 0.6195, 0.0457], ["Si", 0.9738, 0.2695, 0.9969], ["Si", 0.2861, 0.9723, 0.9964], ["Si", 0.0084, 0.7274, 0.0033], ["Si", 0.2199, 0.5255, 0.9948], ["Si", 0.5224, 0.2215, 0.0003], ["Si", 0.7184, 0.0023, 0.9987], ["Si", 0.497, 0.7619, 0.0093], ["Si", 0.7838, 0.491, 0.9993], ["O", 0.3675, 0.7417, 0.7052], ["O", 0.9964, 0.4989, 0.627], ["O", 0.925, 0.9357, 0.5413], ["O", 0.0195, 0.5174, 0.5347], ["O", 0.3861, 0.0222, 0.7194], ["O", 0.4215, 0.3195, 0.8752], ["Ta", 0.6454, 0.1497, 0.4844], ["Ba", 0.418, 0.8228, 0.9149], ["O", 0.6209, 0.1114, 0.984], ["Ta", 0.8367, 0.8631, 0.4921], ["O", 0.5031, 0.2293, 0.5038], ["O", 0.9196, 0.7599, 0.9652], ["Ba", 0.2201, 0.34, 0.608], ["O", 0.2944, 0.8789, 0.6427], ["O", 0.1128, 0.6319, 0.984], ["O", 0.876, 0.3816, 0.9846], ["O", 0.1768, 0.9606, 0.5624], ["Ba", 0.505, 0.4901, 0.9313], ["O", 0.9502, 0.2023, 0.71], ["Ta", 0.0603, 0.4073, 0.8095], ["O", 0.3066, 0.2763, 0.4508], ["O", 0.7219, 0.998, 0.4998], ["O", 0.5773, 0.7503, 0.8074], ["Ba", 0.6067, 0.5174, 0.7725], ["O", 0.7854, 0.5978, 0.8206], ["Ta", 0.0199, 0.1312, 0.6627], ["O", 0.1894, 0.7105, 0.5358], ["O", 0.4136, 0.0014, 0.8625], ["O", 0.6389, 0.6227, 0.4237], ["O", 0.2244, 0.8025, 0.8638], ["Ba", 0.8231, 0.8989, 0.7236], ["O", 0.2664, 0.4874, 0.9506], ["O", 0.2733, 0.0082, 0.9499], ["O", 0.011, 0.5392, 0.4521], ["O", 0.7579, 0.2497, 0.5117], ["O", 0.7978, 0.1965, 0.8726], ["O", 0.0375, 0.7195, 0.7439], ["O", 0.2564, 0.5076, 0.4873], ["O", 0.3958, 0.225, 0.7961], ["Ta", 0.2547, 0.963, 0.8452], ["Ta", 0.3853, 0.3808, 0.4985], ["Ba", 0.7234, 0.4864, 0.4941], ["O", 0.9987, 0.7649, 0.4995], ["O", 0.4669, 0.2717, 0.9586], ["O", 0.7788, 0.1046, 0.7649], ["Ta", 0.3442, 0.3585, 0.8274], ["O", 0.1835, 0.3744, 0.8535], ["Ba", 0.2158, 0.165, 0.7488], ["O", 0.2878, 0.5481, 0.6457], ["O", 0.2587, 0.9447, 0.7903], ["O", 0.6297, 0.7222, 0.8937], ["O", 0.8495, 0.755, 0.8911], ["O", 0.9873, 0.2461, 0.7959], ["Ba", 0.9629, 0.1632, 0.5353], ["Ta", 0.9118, 0.6405, 0.7753], ["O", 0.4069, 0.5112, 0.8141], ["O", 0.5417, 0.6675, 0.6354], ["Ta", 0.7129, 0.7628, 0.8399], ["Ba", 0.5398, 0.0107, 0.7873], ["O", 0.1333, 0.1259, 0.4282], ["Ba", 0.544, 0.7003, 0.5577], ["O", 0.6697, 0.4088, 0.8866], ["O", 0.2731, 0.303, 0.5316], ["O", 0.5014, 0.9882, 0.6379], ["O", 0.2028, 0.3924, 0.7781], ["O", 0.9839, 0.1957, 0.6126], ["O", 0.5919, 0.88, 0.7119], ["Ba", 0.9153, 0.0287, 0.8382], ["O", 0.4971, 0.452, 0.451], ["Ta", 0.7529, 0.7461, 0.9384], ["O", 0.1796, 0.1751, 0.6695], ["Ta", 0.0685, 0.8344, 0.5507], ["O", 0.9593, 0.9919, 0.4591], ["O", 0.5712, 0.721, 0.9686], ["O", 0.3334, 0.1404, 0.591], ["O", 0.9519, 0.4212, 0.8614], ["O", 0.7557, 0.5742, 0.9583], ["O", 0.7993, 0.6413, 0.732], ["Ba", 0.0503, 0.6192, 0.897], ["O", 0.8605, 0.3813, 0.4226], ["O", 0.8587, 0.8038, 0.799], ["O", 0.3663, 0.8803, 0.4256], ["O", 0.484, 0.4793, 0.531], ["O", 0.6992, 0.9352, 0.8461], ["Ta", 0.4251, 0.6101, 0.6708], ["O", 0.9978, 0.9625, 0.6695], ["Ba", 0.2257, 0.2346, 0.9229], ["Ta", 0.1289, 0.6166, 0.4892], ["O", 0.141, 0.0784, 0.8594], ["O", 0.7463, 0.7408, 0.5157], ["O", 0.03, 0.2118, 0.9578], ["O", 0.5208, 0.0382, 0.4525], ["O", 0.51, 0.4949, 0.6995], ["Ta", 0.8397, 0.2625, 0.7554], ["O", 0.4297, 0.9098, 0.5557], ["O", 0.7783, 0.5532, 0.5811], ["O", 0.9319, 0.4531, 0.7675], ["O", 0.0588, 0.5891, 0.8144], ["O", 0.2007, 0.72, 0.4491], ["Ta", 0.9445, 0.5754, 0.5818], ["O", 0.6905, 0.2141, 0.4349], ["O", 0.7385, 0.3435, 0.7204], ["O", 0.7313, 0.9179, 0.9568], ["O", 0.7348, 0.3275, 0.8019], ["Ba", 0.3198, 0.0665, 0.5019], ["Ta", 0.366, 0.9813, 0.6014], ["Ba", 0.1169, 0.7393, 0.6689], ["O", 0.8009, 0.8045, 0.4389], ["Ba", 0.7418, 0.5046, 0.6671], ["O", 0.9997, 0.7416, 0.595], ["Ta", 0.7925, 0.3552, 0.8549], ["Ba", 0.2573, 0.6894, 0.7849], ["O", 0.3908, 0.8594, 0.9927], ["Ta", 0.4444, 0.906, 0.6869], ["Ba", 0.5813, 0.1488, 0.9002]]}, "definitions": "The barrier for holes is the channel's valence edge less the insulator's, and that for electrons is the insulator's conduction edge less the channel's. By our own rule, the glass's valence edge passes over one filled level for every 20 anions, which in oxides usually puts it 0.2 to 0.7 eV under the highest, and with nitrogen can put it further. Its conduction edge passes over up to as many empty levels that are spread over fewer than ten atoms.", "run_times": ["r²SCAN and HSE06 on the channel's crystal in our DFT code (8 atoms): 26 s on 16 vCPUs (Intel Xeon).", "melt, quench and vibrations of the glass with PET-MAD, 6 runs (99 atoms): 1,516 to 2,154 s each on 4 vCPUs (AMD EPYC).", "r²SCAN relaxation of the glass in our DFT code, 6 runs (99 atoms): 281 to 821 s each on 16 vCPUs (AMD EPYC, Intel Xeon).", "levels of the glass in our DFT code, once with HSE06 and twice with dielectric-dependent PBE0, 6 runs (99 atoms): 267 to 786 s each on 16 vCPUs (AMD EPYC, Intel Xeon).", "melt and quench of the insulator on the channel with PET-MAD, 10 runs (203 atoms): 536 to 1,494 s each on 16 vCPUs (AMD EPYC, Intel Xeon).", "r²SCAN relaxation of the stack in our DFT code, 10 runs (203 atoms): 139 to 433 s each on 16 vCPUs (AMD EPYC, Intel Xeon)."]}